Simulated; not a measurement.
{"formula": "MgTiNb", "space_group": "P4/nmm", "property": "orbital make-up of the electronic states", "method": {"name": "r²SCAN, with Löwdin's projections of the states", "program": "our DFT code", "known_error": "In our tests on 61 crystals, our DFT code and VASP agreed within 0.05 eV on a centre and 1 point on a share nine times in ten, but another choice of orbitals often changes a share by 10 to 60% of itself, and typically moves a centre by 0.1 eV, or by 0.3 for an early metal's d and 0.7 for a metal's p."}, "notes": ["Our DFT code projects the states on free atoms' orbitals, made orthogonal by Löwdin's method, and our own script averages over energy, so counts and shares are approximate.", "A shell's centre is the mean energy of the middle 80% of its filled states, over all its element's atoms, and its marks are the means around their 10% and 90% points. Its count includes its share of the bonds, so a formally empty shell has one too.", "Energies are from the Fermi level, and states are counted down to −17 eV. A shell may have gaps between its marks, so its centre is a mean and needn't be a level. Weight in a distant band can pull a mark far out, and the centre too.", "Densities of states are of both spins, and are converged to about 5%, except beside narrow peaks and in dips. Those at the Fermi level are averaged over about 0.1 eV, so beside a steep edge they take in its tail.", "The rest of the states lies in shells that aren't named, such as most elements' outer s, or in no orbital, as between the atoms. Most metals' empty p shells aren't projected on, so their neighbours' counts and shares take in part of that weight."], "structure": {"origin_choice": 2, "cell": {"a": 3.307, "c": 10.558}, "sites": [["Mg", "2c", 0.25, 0.25, 0.0944], ["Ti", "2c", 0.25, 0.25, 0.7192], ["Nb", "2c", 0.25, 0.25, 0.4248]], "relaxed_in": "r²SCAN", "starting_structure": "a calculated one from the Alexandria database"}, "values": {"filled_shells": {"Ti 3d": {"electrons_per_atom": 2.9, "centre_eV": -1.2, "lower_mark_eV": -2.7, "upper_mark_eV": -0.2}, "Nb 4d": {"electrons_per_atom": 4.4, "centre_eV": -1.68, "lower_mark_eV": -3.1, "upper_mark_eV": -0.4}}, "states_at_the_fermi_level_per_eV_per_atom": 0.85, "mean_states_per_eV_per_atom_in_ranges_from_the_fermi_level": {"−1.5 to 0 eV": 1.15, "−0.3 to 0 eV": 1.01, "0 to 0.3 eV": 0.78, "0 to 1.5 eV": 0.97}, "shares_at_the_fermi_level_percent": {"Ti 3d": 44, "Nb 4d": 29, "the rest": 27}, "states_at_the_fermi_level_per_eV_per_atom_of_its_element": {"Ti 3d": 1.11, "Nb 4d": 0.74}}, "ground_state": {"method": "r²SCAN", "program": "our DFT code", "energy_above_hull_meV_per_atom": 53, "magnetic_order": "none"}, "notes_on_the_results": {"notes": ["Within 1.5 eV of the Fermi level the density of states, per eV and atom and averaged over about 0.1 eV, is highest (1.57) at +0.70 eV. It stays above half of that from +0.18 to +1.18 eV. Within 1.5 eV of the Fermi level it is lowest (0.39) at the upper end of that range."]}, "run_times": {"this_property": ["Our DFT code, r²SCAN single point with density of states (6 atoms, 484 k-points, 2,800-point k-mesh for the density of states): 24 s on 4 vCPUs (AMD EPYC)."]}}